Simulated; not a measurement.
{"step": "MoF6* + Al* → MoF5* + AlF*", "covered_by": "Al*, 6 in the cell, or 5.4 a nm²", "face": "Mo(321)", "about": "Part of a network of reactions for the thermal atomic layer deposition of Mo on itself. The slab was cut from the crystal at rev-vdW-DF2's lattice (a = 3.149 Å), and is 8.2 Å thick, with its lowest 45% of atoms held. It has narrow (110) terraces, between close-packed steps. In rev-vdW-DF2's tests of this slab with Cl, CO and an adatom, a finer k-mesh than the energies' moved an energy of adsorption by up to 0.02 eV (0.9%), a wider cell (where the site was the same) by 0.010 eV (0.5%), and more held layers by 0.007 eV (0.4%), where the percentages are of those energies' mean size.", "method": "Plane-wave PAW DFT in our DFT code. rev-vdW-DF2 made the structures and vibrations, from starts that learned potentials proposed, and r²SCAN+rVV10, optB88-vdW and RPBE are single points on those structures. optB88-vdW is close kin to rev-vdW-DF2, so their agreement shows little. RPBE has no dispersion, so it binds large fragments too weakly, to the slab and to each other. A star marks what is adsorbed. Energies are electronic, with no zero-point energy unless they say so. PET-MAD ran with D3 dispersion. The slab is Mo66, with its lowest 30 atoms held, in a cell of 1.11 nm² by 25 Å, with a dipole correction. Its k-mesh is 2×2 shifted for structures and 3×3 for energies, which are extrapolated from a Gaussian smearing of 0.2 eV. Each energy had a search for lower electronic states. rev-vdW-DF2's also tested for a magnet, and the other methods have spin only where it found one. In a bond or a structure the slab's atoms are marked (s) and the layer's (l), and z is from the slab's highest atom under the layer alone. Atoms count as bonded within 1.22 times the sum of their covalent radii plus 0.1 Å, and hollows of different stacking aren't told apart. Wavenumbers are with the slab held still, so by the reduced mass the stretch of a bond to one of its atoms is too low, by up to about half where that atom is much the lighter. The layer is held still too, so the stretch of a heavy atom's bond to one of its light atoms can be several times too low. The layer serves as the surface. Its atoms stay near their places in the lowest arrangement found in which all touch the slab, and none of the slab's moves by over about 1.8 Å. Each energy is taken against that layer alone. Whatever the equation names is added to the whole layer. Whether such a layer would form, or last at a process's temperature, isn't tested here. Each reactant and product is at its lowest found, in a cell of its own with the whole layer.", "the_layer_alone_in_rev-vdW-DF2": {"copies_by_their_bonds": {"Al to 6 Mo": 6}, "contacts_of_bonding_length_between_copies": {"Al–Al": 6}}, "search": "The learned potential PET-MAD began 18 scans and 40 guesses with the bonds half made, and refined the lowest. DFT tried 1 of its lowest paths, and a lower one may exist. Moves between sites are taken to be faster than the step.", "known_errors": ["Against 15 barriers of small molecules on Ru, Rh, Ir and NiAl, derived from measurements (three are those of functionals that match molecular beams, one of them RPBE), the mean absolute error was 0.41 eV (46% of the mean size) in rev-vdW-DF2, 0.50 (55%) in r²SCAN+rVV10, 0.35 (39%) in optB88-vdW and 0.16 (18%) in RPBE. On average rev-vdW-DF2 put the 7 from the gas 0.56 eV (77%) too low, the 5 splittings on the surface 0.29 eV (31%) too low and the 3 recombinations 0.28 eV (22%) too high. In rev-vdW-DF2, 29 differences between them of over 0.2 eV (0.87 on average) were 58% off, and 86% had the right sign. So rev-vdW-DF2 missed our pass mark (0.2 eV and 25%, with differences under 50% off and 85% right in sign). RPBE met it. Trends between faces are barely tested. No measured case had a halogen, a precursor or a large ligand, or was on Mo or a silicide.", "In all 26 whole reactions that were checked against tabulated enthalpies (of metal halides, carbonyls and RuO₄), all four methods put the way from the gaseous precursor to the film too far uphill, by a mean 1.6 to 1.9 eV a molecule (47% to 57% of the mean size). Their spread doesn't show this error, and how it's shared among the steps is unknown.", "That check is of clean faces. Among spectators only two values were checked, water's binding among O on Ru and CO's barrier to burning among O on Rh (with 0.44 of a layer, against the measured 0.5), and the mean absolute error was 0.18 eV (20% of the mean size) in rev-vdW-DF2, 0.33 (37%) in r²SCAN+rVV10, 0.18 (21%) in optB88-vdW and 0.27 (30%) in RPBE. These are too few for a pass.", "A lower arrangement may exist. A fragment that is no step's reactant has seldom had such a start.", "Of 161 random states and tops on covered faces, a search twice as long from another seed found one lower by over 0.1 eV for 29 (18%), by 1.12 eV at most, and only a higher one for 25. It found one for 1 of the 2 that had none.", "In 14 random cases with no spin in the narrower cells, VASP's r²SCAN+rVV10 gave the saddles' heights over their two ends within 0.008 eV of this program's on average (1.0% of their mean size), and 0.04 eV at worst."], "outcome": "The top is a saddle that was converged on DFT's forces, with a negative curvature along its mode. DFT relaxations from its two sides gave the structures before and after it. Those could stop at 0.05 eV/Å, so either may be a shelf and no true minimum.", "top_above_the_reactants_eV": {"covered": {"rev-vdW-DF2": 0.23, "r²SCAN+rVV10": 0.4, "optB88-vdW": 0.2, "RPBE": 0.22, "range": "0.20 eV, 76% of their mean size (0.20 eV without RPBE)"}}, "rates": {"about": "By transition-state theory, at kT/h over the highest in free energy of the top and the two sides, with no tunnelling, diffusion or count of equivalent paths. Where two fragments meet, a constant is per site, and is to be multiplied by both coverages. The adsorbate's atoms vibrate harmonically on a rigid slab, with imaginary modes and those under 50 cm⁻¹ raised to that, which understates the entropy of what is loosely bound. They leave out the layer's own vibrations and the entropy of its arrangements. The products apart have no energy here, so no rise to them is counted.", "°C": [200, 300, 400], "forward": {"rev-vdW-DF2_zero_point_change_to_the_top_eV": -0.02, "rev-vdW-DF2_prefactor_over_the_top_at_300_°C_per_s": "1.1e+13", "log10_rate_constant_per_s": {"rev-vdW-DF2": [10.8, 11.2, 11.5], "r²SCAN+rVV10": [8.9, 9.7, 10.2], "optB88-vdW": [11.1, 11.4, 11.7], "RPBE": [10.9, 11.3, 11.6], "range": [2.2, 1.7, 1.5], "range_without_RPBE": [2.2, 1.7, 1.5]}}}, "in_rev-vdW-DF2": {"apart": {"MoF6*": "Mo to 1 Al and 4 Mo; F to 1 Mo (×2); F to 1 Al (×2); F to 2 Mo", "Al*": "Al to 1 Al and 4 Mo"}, "along_the_path": {"before": {"eV_against_the_top_on_the_structures_mesh": -0.37, "parting_Mo1–F2_Å": 2.06, "forming_F2–Al8_Å": 3.64, "bonded": "Mo to 2 Al and 4 Mo; F to 1 Mo (×3); F to 1 Al (×2); Al to 1 Al and 4 Mo"}, "top": {"eV_against_the_top_on_the_structures_mesh": 0.0, "parting_Mo1–F2_Å": 2.07, "forming_F2–Al8_Å": 2.5, "bonded": "Mo to 1 Al and 4 Mo; F to 1 Al (×2); F to 1 Mo (×2); Al to 1 Al and 3 Mo"}, "after": {"eV_against_the_top_on_the_structures_mesh": -2.62, "parting_Mo1–F2_Å": 4.05, "forming_F2–Al8_Å": 1.86, "bonded": "Mo to 1 Al and 4 Mo; F to 1 Al (×3); F to 1 Mo; Al to 1 Al and 4 Mo"}}, "at_the_top": {"bonds_to_the_slab_Å": {"Mo1–Mo(s)": [2.85, 2.96, 3.14, 3.31], "Mo1–Al(l)": [3.0], "F3–Al(l)": [1.76], "F4–Al(l)": [1.76], "F6–Mo(s)": [2.12], "F7–Mo(s)": [2.12], "Al8–Mo(s)": [2.59, 2.65, 3.1], "Al8–Al(l)": [2.96]}, "own_bonds_Å": {"Mo1–F2": 2.07, "Mo1–F3": 2.25, "Mo1–F4": 2.17, "Mo1–F5": 1.91, "Mo1–F6": 2.03, "Mo1–F7": 1.99}, "bader_charge_e": -1.89, "bader_charges_e": {"Mo1": 1.82, "F2": -0.75, "F3": -0.84, "F4": -0.82, "F5": -0.57, "F6": -0.65, "F7": -0.64, "Al8": 0.56}, "work_function_eV": {"the_layer_alone": 4.58, "with_it": 5.48}, "wavenumbers_cm-1": "140i 54 67 80 98 146 161 179 182 201 215 238 248 260 321 324 349 359 373 419 462 474 492 591", "structure_Å": "Mo1 0.00 0.00 2.01; F2 1.32 -1.59 1.98; F3 -2.22 0.20 2.35; F4 -0.99 -1.87 2.50; F5 -0.16 0.12 3.92; F6 -0.33 2.00 2.14; F7 1.83 0.74 2.25; Al8 3.39 -2.96 1.66; Mo(s) -0.90 0.16 -0.69; Mo(s) 1.13 -1.66 -0.62; Mo(s) 0.04 2.50 0.12; Mo(s) 2.17 0.78 0.16; Al(l) -1.20 -2.51 0.88; Al(l) -3.14 -0.33 0.94; Mo(s) 3.01 -3.57 -0.82; Mo(s) 6.03 -2.96 0.04; Mo(s) 4.19 -1.01 0.06; Al(l) 0.90 -4.36 0.86"}}, "notes": ["The equation's Al* is a further atom on the whole layer, which is often bound more weakly than the layer's own, and its coverage isn't the layer's. Handing the same piece to the layer's own atoms is another step, the plain splitting.", "The clean face's top is no saddle.", "Past the top further bonds part, to give MoF3* + AlF2* + F*, so the path doesn't end at the equation's products."], "run_times": ["a search for a fragment's layers with the learned potential PET-MAD (90 atoms): 1,869 s on 16 vCPUs (AMD EPYC).", "anneals by molecular dynamics, and relaxations with a learned potential, and not DFT (72 atoms): 137 s on one shared H100.", "relaxations with a learned potential, and not DFT (72 atoms): 1 s on one shared H100.", "rev-vdW-DF2 relaxation of a slab in our DFT code, 3 runs (72 atoms): 75 to 194 s each on 16 vCPUs (AMD EPYC, Intel Xeon).", "rev-vdW-DF2 single point on a slab in our DFT code, with a search for lower electronic states, 3 runs (72 to 80 atoms): 49 to 761 s each on 16 vCPUs (AMD EPYC, Intel Xeon).", "a search for a fragment's poses with the learned potential PET-MAD (79 atoms): 699 s on 16 vCPUs (Intel Xeon).", "a search for a step's saddles with the learned potential PET-MAD (80 atoms): 1,671 s on 16 vCPUs (AMD EPYC).", "rev-vdW-DF2 search for a saddle and its ends in our DFT code, with the learned potential PET-MAD choosing the steps (80 atoms): 1,356 s on 16 vCPUs (Intel Xeon).", "r²SCAN+rVV10 single point on a slab in our DFT code, with a search for lower electronic states, 2 runs (72 to 80 atoms): 114 to 269 s each on 16 vCPUs (AMD EPYC, Intel Xeon).", "optB88-vdW single point on a slab in our DFT code, with a search for lower electronic states, 2 runs (72 to 80 atoms): 66 to 100 s each on 16 vCPUs (AMD EPYC, Intel Xeon).", "RPBE single point on a slab in our DFT code, with a search for lower electronic states, 2 runs (72 to 80 atoms): 54 to 104 s each on 16 vCPUs (AMD EPYC, Intel Xeon).", "rev-vdW-DF2 force constants of an adsorbate by finite differences in our DFT code, 2 runs (80 atoms): 332 to 1,365 s each on 16 vCPUs (AMD EPYC, Intel Xeon)."]}